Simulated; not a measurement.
{"formula": "YAsSe", "space_group": "Pnma", "property": "Seebeck coefficient against doping and temperature", "of": {"carriers": "electrons"}, "method": {"name": "Boltzmann equation at a constant relaxation time, on r²SCAN's bands with spin–orbit coupling", "program": "The DFT code and BoltzTraP2 26.3.1", "known_error": "In our tests on six undoped semimetals at 300 K, it had the wrong sign in four, and missed the measured coefficients by 9 to 177 μV/K. In later tests with the DFT code on ScAs and WSi₂, whose bands overlap by over 1 eV, it had the right signs, and missed their small coefficients by up to 7 μV/K. In our tests on 18 doped crystals with gaps under 1 eV in r²SCAN, it missed 76 measured coefficients by 24 μV/K in the median, and nine in ten by under 100."}, "notes": ["BoltzTraP2 interpolated the bands from 591 k-points that symmetry leaves distinct, and misses further points near the edges by about 6 meV.", "Each mass is that of one parabolic band with as many electrons and the same conductivity or Seebeck coefficient. Those are of the electrons alone, and count the undoped crystal's own among them.", "While one sign of carrier conducts, the coefficient depends on how the relaxation time changes with energy, and not on its length. The second set of values has scattering in proportion to the density of states, which in doped crystals missed measurements by more, nearly always falling short, and sometimes had the wrong sign.", "The highest power factor is sought among the dopings of 10¹⁷ to 10²¹ per cm³ that give the coefficient the carriers' own sign, and leave the Fermi level within 0.5 eV of the gap.", "Doping only moves the Fermi level in the static crystal's bands, which is crude at 10²¹ per cm³. Phonon drag and polarons are left out, and whether the crystal can be so doped or so heated isn't calculated."], "caution": "Some of these results are doubtful; see the notes after them.", "structure": {"cell": {"a": 17.545, "b": 3.896, "c": 3.943}, "sites": [["Y", "4c", 0.1398, 0.25, 0.2339], ["As", "4c", 0.0019, 0.25, 0.711], ["Se", "4c", 0.3126, 0.25, 0.2363]], "relaxed_in": "r²SCAN", "starting_structure": "a calculated one from the Materials Project"}, "values": {"net_doping_per_cm3": [1e+18, 1e+19, 1e+20, 1e+21], "seebeck_coefficient_microvolt_per_K": {"300 K": [-133, -207, -77, -15], "600 K": [-103, -147, -136, -38], "900 K": [-118, -130, -154, -62]}, "seebeck_coefficient_with_scattering_by_density_of_states_microvolt_per_K": {"300 K": [-44, -137, -38, -5], "600 K": [4, -35, -80, -5], "900 K": [-35, -43, -83, -12]}, "seebeck_coefficient_by_axis_microvolt_per_K": {"a": {"300 K": [33, -136, -28, -13], "600 K": [180, 131, -40, -66], "900 K": [261, 253, 118, -104]}, "b": {"300 K": [-189, -212, -74, -13], "600 K": [-146, -177, -133, -32], "900 K": [-148, -156, -154, -50]}, "c": {"300 K": [64, -177, -99, -23], "600 K": [21, -40, -156, -58], "900 K": [-44, -63, -159, -95]}}, "conductivity_over_relaxation_time_1e18_per_ohm_m_s": {"300 K": [1.8, 4.8, 37, 180], "600 K": [7.5, 8.7, 32, 180], "900 K": [16, 17, 33, 180]}, "conductivity_over_relaxation_time_by_axis_1e18_per_ohm_m_s": {"a": {"300 K": [0.093, 0.17, 0.64, 0.68], "600 K": [0.43, 0.38, 0.51, 0.79], "900 K": [1.0, 0.96, 0.64, 0.96]}, "b": {"300 K": [4.1, 13, 96, 410], "600 K": [17, 21, 82, 410], "900 K": [38, 41, 81, 390]}, "c": {"300 K": [1.1, 1.8, 14, 130], "600 K": [4.9, 4.9, 14, 130], "900 K": [10, 10, 17, 130]}}, "undoped_seebeck_coefficient_microvolt_per_K": {"300 K": -82, "600 K": -97, "900 K": -117}, "undoped_seebeck_coefficient_with_scattering_by_density_of_states_microvolt_per_K": {"300 K": 2, "600 K": 8, "900 K": -35}, "undoped_seebeck_coefficient_by_axis_microvolt_per_K": {"a": {"300 K": 85, "600 K": 185, "900 K": 262}, "b": {"300 K": -149, "600 K": -141, "900 K": -148}, "c": {"300 K": 114, "600 K": 28, "900 K": -42}}, "undoped_conductivity_over_relaxation_time_1e18_per_ohm_m_s": {"300 K": 1.6, "600 K": 7.4, "900 K": 16}, "undoped_conductivity_over_relaxation_time_by_axis_1e18_per_ohm_m_s": {"a": {"300 K": 0.095, "600 K": 0.44, "900 K": 1.0}, "b": {"300 K": 3.6, "600 K": 17, "900 K": 38}, "c": {"300 K": 1.1, "600 K": 5.0, "900 K": 10}}, "undoped_carriers_of_each_sign_per_cm3": {"300 K": 2e+18, "600 K": 1.3e+19, "900 K": 4e+19}, "fermi_level_above_the_conduction_band_bottom_eV": {"300 K": [-0.04, 0.0, 0.11, 0.46], "600 K": [-0.05, -0.03, 0.08, 0.45], "900 K": [-0.04, -0.03, 0.06, 0.43]}, "conductivity_mass_in_electron_masses": {"300 K": [0.058, 0.062, 0.077, 0.16], "600 K": [0.077, 0.078, 0.089, 0.16], "900 K": [0.094, 0.094, 0.1, 0.16]}, "seebeck_mass_in_electron_masses": {"300 K": [0.53, 0.55, 0.58, 0.51], "600 K": [0.59, 0.59, 0.6, 0.64], "900 K": [0.6, 0.6, 0.6, 0.7]}, "highest_power_factor_over_relaxation_time_1e10_W_per_m_K2_s": {"300 K": 30, "600 K": 60, "900 K": 87}, "doping_at_that_power_factor_per_cm3": {"300 K": 4e+19, "600 K": 1e+20, "900 K": 2e+20}, "seebeck_coefficient_at_that_power_factor_microvolt_per_K": {"300 K": -128, "600 K": -136, "900 K": -128}, "gap_of_these_bands_eV": 0.09}, "ground_state": {"method": "r²SCAN", "program": "dft", "energy_above_hull_meV_per_atom": 0, "magnetic_order": "none"}, "notes_on_the_results": {"notes": ["The undoped crystal's own electrons and holes change the coefficient by 10 μV/K or more up to 10¹⁹ per cm³ at 300 K, up to 10¹⁹ at 600 K and up to 10²⁰ at 900 K, and the second set's often at heavier doping and lower temperature too. Those values hang on the gap, and on giving electrons and holes the same relaxation time. r²SCAN usually makes a gap too narrow. HSE06 gives these bands a gap of 0.10 eV.", "The bands have a gap of 0.09 eV, against a gap or overlap of under 0.05 eV without spin–orbit coupling. A narrow gap or an overlap can change much with the method, and these results with it.", "Within 0.3 eV of their bottom, the conduction bands have minima at a point near k = (0.37, 0.03, 0.48) (2 valleys, shared by 2 bands). Here k is in the reciprocal axes of the conventional cell. Valleys with a barrier of under 15 meV between them count as one.", "If the real crystal has a gap, even HSE06 may leave it too narrow or closed, since the structure was relaxed without one, which can move the bonds that set it.", "The undoped values hang on the gap, and the coefficient above all on the assumption that electrons and holes have the same relaxation time. At 300 and 600 K the two sets disagree even in its sign, so the bands alone don't settle it.", "The values without an axis are for grains of all orientations side by side. It can conduct under 5% as well along a as it does at best, so the coefficient there is of little use, and a few carriers of the other sign can set it.", "The remaining notes are on the crystal's structure and ground state.", "The ground state's bands, in r²SCAN, touch or overlap only slightly, and that functional can close a real gap."]}, "run_times": {"this_property": ["r²SCAN+SOC single point with band energies, 5 runs (12 atoms, 64 k-points): from 30 s (bands at 42 k-points) to 73 s (bands at 177 k-points) on 16 vCPUs (AMD EPYC), summing to 4.4 min.", "BoltzTraP2, band interpolation and Boltzmann transport (12 atoms, 12 bands, 591 irreducible k-points): 30 s on 4 vCPUs (AMD EPYC).", "BoltzTraP2, band interpolation and search for valleys (12 atoms, 12 bands, 591 irreducible k-points): 21 s on 4 vCPUs (AMD EPYC).", "Together these used 73 vCPU-minutes."]}}